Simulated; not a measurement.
{"material": "amorphous P₁₂Se₈₈", "family": "infrared chalcogenide glasses", "design": {"base": "Se", "second": "P", "second_percent": 12, "third": null, "third_percent": 0, "fourth": null, "fourth_percent": 0}, "nominal_atomic_percent": {"P": 12.0, "Se": 88.0}, "method": "One cell of this glass, which learned potentials quenched from the melt and DFT then relaxed. One cell's values scatter about the glass's. The melts were cooled under a load, which was chosen to bring six trial glasses near their measured densities. So fast a quench leaves more disorder than a real glass has, and the composition may really crystallise or unmix. VASP then calculated the cells in r²SCAN+rVV10 at one k-point, without spin. A cell counts as relaxed if no force is over 0.15 eV/Å. A learned potential proposes how the ions follow a strain or a field, and directions in which it slides are pinned. That can leave one cell's modulus a fifth too high. The moduli are Voigt's averages, an upper bound. Neighbours are counted within 0.4 Å of the sum of their covalent radii but not across four-membered rings, and their means are over the atoms. The mean bond length averages each kind of bond's median. The formation energy is from the elements' crystals and molecules, whose runs had their own cutoff and k-meshes, with no correction. The electrons' responses are plain r²SCAN's. The spectrum is of independent electrons on a finer mesh, with the empty bands raised by HSE06's shift. Tauc's line is fitted where α is 100,000 to 400,000 per cm. The index is at 1550 nm, from that spectrum alone. The index leaves out the defects' absorption, below the Tauc gap or under 0.25 eV in r²SCAN. A nearly gapless cell's index can be a fifth from the others'.", "check_against_measurements": {"summary": "Against measurements on chalcogenide films and glasses, this method's mean error, and its root-mean-square error in a change, were: density 3% low and 4% (32 cases, and 1 with no value); Young's modulus 14% low and 20% (32 cases); index 7% high and 11% (18 cases); dielectric constant κ 4% high and 24% (8 cases, and 2 with no value); Tauc gap 22% low and 29% (27 cases). Over amorphous materials of all sorts, they were 1% high and 2% for 50 bond lengths, and 1% high and 13% for 53 coordination numbers. Between like materials the Tauc gap did no better than predicting no change. There were too few cases to judge dielectric constant κ. No formation energy or thermal conductivity was compared.", "properties": {"density": {"bar": "met", "least_change_taken_as_resolved": "10%"}, "Young's modulus": {"bar": "missed, with an error in a change of 20%, against a bar of 13% and 44% for predicting no change", "least_change_taken_as_resolved": "22%"}, "refractive index": {"bar": "missed, with an error in a change of 11%, against a bar of 3.5% and 22% for predicting no change", "least_change_taken_as_resolved": "13%"}, "mean bond length": {"bar": "missed, with an error in a change of 2.7% among films, against a bar of 2% and 22% for predicting no change", "least_change_taken_as_resolved": "4%"}, "mean coordination number": {"bar": "missed, with an error in a change of 13% (15% among films), against a bar of 10% and 69% for predicting no change", "least_change_taken_as_resolved": "17%"}}, "failed": {"Tauc gap, between like materials": "an error in a change of 29%, against a bar of 9% and 24% for predicting no change"}}, "atoms_in_the_cell": {"P": 12, "Se": 88}, "density_g_per_cm3": 3.993, "youngs_modulus_gpa": 13.107, "mean_coordination": 2.12, "mean_bond_length_angstrom": 2.33, "formation_energy_ev_per_atom": 0.073, "static_dielectric_constant": 8.763, "refractive_index": 2.679, "tauc_gap_ev": 1.392, "bulk_modulus_gpa": 11.5, "shear_modulus_gpa": 5.003, "electronic_dielectric_constant": 7.085, "hse06_gap_between_levels_at_gamma_ev": 1.204, "failures": [], "structure_from_the_learned_potential": {"cubic_cell_side_angstrom": 14.38, "positions_angstrom": {"P": [[4.679, 4.571, 6.608], [10.157, 2.183, 2.635], [4.129, 9.555, 2.071], [3.736, 3.136, 13.168], [0.555, 1.996, 12.457], [8.48, 9.978, 13.468], [5.743, 7.583, 7.857], [8.947, 6.637, 13.828], [6.916, 13.313, 12.779], [8.763, 11.683, 10.454], [10.867, 14.231, 0.096], [6.119, 5.18, 13.072]], "Se": [[13.564, 5.533, 7.176], [11.927, 7.024, 4.097], [14.211, 13.321, 0.555], [13.944, 4.167, 3.245], [3.46, 2.642, 9.409], [1.574, 1.785, 8.222], [6.67, 10.373, 4.623], [2.338, 4.858, 12.659], [2.751, 14.125, 2.846], [3.874, 2.741, 5.497], [1.764, 11.226, 9.963], [4.513, 9.698, 14.215], [2.034, 6.972, 0.628], [8.779, 1.063, 4.015], [13.407, 12.811, 5.567], [9.6, 9.775, 11.485], [1.535, 9.324, 11.382], [8.222, 11.935, 3.908], [7.722, 12.468, 1.62], [6.209, 8.327, 9.959], [0.347, 7.48, 7.63], [4.687, 4.529, 0.369], [12.879, 6.137, 0.395], [0.151, 11.1, 13.981], [12.406, 10.958, 13.016], [12.595, 11.651, 10.81], [9.761, 7.189, 1.409], [12.044, 13.675, 7.62], [0.36, 11.013, 4.047], [2.173, 6.995, 6.08], [8.116, 4.596, 14.065], [5.837, 1.464, 1.771], [13.055, 10.684, 7.712], [7.307, 8.613, 3.136], [1.008, 0.078, 9.67], [3.289, 11.778, 14.364], [3.327, 4.295, 3.725], [4.993, 13.734, 2.356], [13.556, 2.422, 14.257], [1.819, 0.091, 0.643], [10.63, 6.675, 12.298], [11.498, 6.213, 6.22], [10.796, 1.172, 7.046], [10.07, 9.533, 0.729], [2.008, 8.733, 2.255], [9.545, 1.632, 0.499], [10.071, 12.426, 1.301], [5.387, 0.368, 7.795], [0.162, 7.444, 13.715], [4.638, 9.538, 7.384], [11.345, 9.346, 4.251], [2.808, 13.114, 5.802], [12.048, 0.978, 3.142], [11.116, 3.022, 10.273], [1.074, 10.571, 7.868], [13.592, 0.838, 11.031], [2.49, 7.601, 10.141], [1.641, 3.319, 2.498], [3.691, 13.131, 7.992], [7.929, 7.653, 7.087], [5.227, 7.642, 2.64], [10.206, 4.272, 2.878], [12.434, 9.561, 9.648], [8.217, 0.593, 11.865], [3.248, 8.946, 5.552], [0.811, 14.355, 5.602], [12.899, 10.369, 2.836], [11.903, 2.966, 8.063], [10.269, 13.907, 12.286], [7.799, 6.154, 5.305], [5.669, 3.32, 11.817], [8.72, 12.866, 7.301], [4.962, 0.124, 12.521], [12.242, 4.226, 13.563], [3.278, 4.75, 8.406], [6.448, 3.845, 7.843], [7.226, 8.061, 13.45], [13.007, 2.538, 4.621], [9.026, 4.063, 10.226], [6.576, 11.76, 11.105], [9.428, 6.389, 10.302], [8.173, 4.009, 6.26], [6.808, 2.294, 3.731], [3.495, 12.671, 12.246], [8.489, 10.759, 8.382], [6.732, 13.532, 6.255], [0.637, 3.94, 11.296], [4.554, 7.114, 11.151]]}}, "structure_relaxed_by_dft": {"cubic_cell_side_angstrom": 14.493, "positions_angstrom": {"P": [[4.523, 4.209, 7.059], [10.214, 2.517, 2.556], [4.58, 10.249, 1.854], [3.765, 3.15, 13.577], [0.626, 2.179, 12.777], [8.739, 10.001, 13.291], [5.396, 7.471, 7.796], [9.001, 6.721, 13.934], [6.982, 13.341, 12.834], [8.891, 11.716, 10.378], [11.071, 0.112, 0.062], [6.03, 5.303, 13.496]], "Se": [[12.531, 6.19, 7.335], [10.683, 7.867, 4.525], [14.239, 12.809, 1.261], [14.236, 4.452, 3.615], [3.545, 2.163, 9.976], [1.615, 1.323, 8.792], [7.006, 10.571, 4.646], [2.352, 4.885, 13.173], [2.812, 14.429, 2.444], [3.964, 2.371, 5.848], [1.826, 10.853, 9.787], [5.232, 10.457, 14.122], [2.543, 7.729, 0.263], [8.81, 1.202, 3.745], [13.59, 13.727, 5.354], [9.624, 9.657, 11.197], [1.137, 9.01, 11.037], [8.609, 12.073, 3.918], [8.143, 12.543, 1.6], [5.736, 8.906, 9.525], [0.108, 7.155, 7.899], [4.642, 4.596, 0.68], [13.817, 6.34, 1.046], [14.333, 10.998, 14.268], [12.41, 11.113, 12.855], [12.686, 12.108, 10.762], [10.268, 7.337, 1.133], [12.387, 13.92, 7.358], [0.774, 10.655, 4.686], [1.824, 6.154, 6.6], [8.001, 4.855, 0.124], [6.027, 1.177, 1.221], [13.501, 10.804, 7.342], [7.507, 8.661, 3.319], [0.66, 14.323, 10.229], [3.119, 11.456, 13.59], [3.566, 3.777, 3.929], [4.957, 13.687, 1.907], [13.906, 2.666, 0.201], [1.343, 14.396, 0.57], [10.451, 6.487, 12.235], [11.03, 7.92, 6.839], [10.939, 1.297, 7.106], [10.323, 9.646, 0.391], [2.408, 9.63, 1.8], [9.826, 2.003, 0.344], [10.497, 12.932, 1.45], [5.332, 0.026, 7.943], [0.409, 7.688, 13.891], [4.329, 8.958, 6.419], [11.996, 9.562, 3.547], [2.802, 13.308, 5.551], [12.114, 1.426, 3.252], [11.073, 2.924, 10.517], [1.375, 10.409, 7.417], [13.574, 1.034, 11.569], [2.541, 7.288, 10.306], [1.605, 3.187, 2.849], [3.669, 12.849, 7.69], [7.624, 7.444, 7.222], [5.324, 8.203, 2.512], [10.039, 4.57, 2.966], [12.617, 10.148, 9.365], [8.219, 0.579, 12.026], [2.985, 7.512, 5.104], [1.08, 0.458, 5.54], [14.239, 8.8, 3.732], [11.851, 3.081, 8.312], [10.305, 14.061, 12.455], [7.54, 6.0, 5.39], [5.709, 3.392, 12.272], [8.82, 13.101, 7.378], [5.003, 0.027, 12.618], [12.712, 4.659, 14.36], [3.299, 4.27, 8.989], [6.47, 3.643, 8.089], [7.325, 8.215, 13.57], [12.944, 2.947, 4.838], [8.866, 3.715, 10.532], [6.708, 11.867, 11.044], [8.991, 6.089, 10.445], [7.94, 3.8, 6.272], [6.723, 2.166, 3.227], [3.662, 12.751, 11.757], [8.537, 10.916, 8.268], [6.864, 13.757, 6.298], [0.723, 4.114, 11.609], [4.671, 7.596, 11.21]]}}, "run_times": ["melt and quench on a learned NEP in LAMMPS, and an anneal on PET-MAD-S 1.6, 6 runs (100 atoms): 670 to 850 s each on 4 vCPUs (AMD EPYC, Intel Xeon).", "r²SCAN+rVV10 relaxation in VASP, 6 runs (100 atoms): 562 to 2,171 s each on 16 vCPUs (AMD EPYC, Intel Xeon).", "r²SCAN response to a field in VASP, 3 runs (100 atoms): 1,167 to 2,875 s each on 16 vCPUs (AMD EPYC, Intel Xeon).", "r²SCAN+rVV10 force constants in VASP, 3 runs (100 atoms): 507 to 814 s each on 16 vCPUs (AMD EPYC, Intel Xeon).", "r²SCAN+rVV10 elastic constants in VASP, 6 runs (100 atoms): 789 to 1,427 s each on 16 vCPUs (AMD EPYC, Intel Xeon).", "HSE06 levels in VASP, 4 runs (100 atoms): 198 to 231 s each on 16 vCPUs (AMD EPYC, Intel Xeon).", "r²SCAN optical spectrum in VASP, 4 runs (100 atoms): 584 to 951 s each on 16 vCPUs (AMD EPYC, Intel Xeon).", "r²SCAN response to a field in VASP, with no result: 139 s on 16 vCPUs (AMD EPYC)."]}